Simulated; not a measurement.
{"material": "amorphous La₅₈Hf₄₂ oxynitride with 30% N", "nominal_atomic_percent": {"Hf": 16.89, "La": 23.32, "N": 17.94, "O": 41.85}, "how_its_cells_were_made": "The learned potential PET-MAD-S 1.6 cooled 6 melts of about 100 atoms (starting temperature 4400 to 4500 K) at 98 to 99 K/ps, with its pressure corrected to DFT's, to 45% of their starting temperature, and then to 300 K in a few ps. VASP, in r²SCAN+rVV10 without spin, then relaxed each glass's atoms and volume at 0 K. Springs kept the hot anions from pairing. So fast a quench leaves more disorder than a real glass has, and the composition may really crystallise or unmix.", "cell": "Number 4 of 6. One cell's values scatter about the glass's.", "atoms_in_the_cell": {"Hf": 17, "La": 24, "N": 18, "O": 43}, "structure": {"method": "A learned potential's quench, last relaxed in r²SCAN+rVV10 by our DFT code.", "cubic_cell_side_angstrom": 11.75, "positions_angstrom": {"Hf": [[5.18, 10.39, 5.79], [8.01, 4.31, 10.05], [5.07, 2.25, 3.4], [8.77, 7.31, 3.92], [1.03, 6.36, 7.6], [0.21, 5.63, 4.7], [9.14, 1.56, 11.09], [10.7, 6.45, 10.46], [6.44, 8.93, 2.64], [7.33, 1.13, 5.26], [5.91, 7.39, 5.95], [9.33, 10.58, 4.9], [5.32, 1.81, 8.64], [10.55, 4.12, 8.0], [3.7, 8.97, 0.73], [7.83, 6.34, 0.82], [5.29, 5.7, 2.85]], "La": [[10.89, 2.21, 5.29], [0.71, 9.22, 10.24], [1.94, 3.09, 2.91], [9.61, 7.47, 7.35], [4.82, 6.37, 9.36], [7.28, 4.28, 6.62], [11.49, 0.64, 8.44], [0.77, 9.78, 6.28], [7.93, 11.28, 8.03], [10.67, 0.08, 2.03], [5.26, 3.6, 0.19], [3.11, 7.89, 4.06], [2.39, 5.98, 0.63], [11.55, 8.19, 2.15], [5.89, 0.27, 0.31], [8.94, 9.68, 11.26], [3.45, 4.71, 6.0], [2.03, 3.66, 9.53], [3.1, 11.38, 3.09], [2.61, 1.12, 6.44], [11.05, 4.45, 1.26], [3.89, 10.25, 9.0], [2.2, 1.01, 0.0], [8.28, 2.98, 2.49]], "N": [[3.25, 1.8, 4.33], [1.59, 10.66, 8.42], [0.32, 7.13, 0.02], [0.12, 5.23, 9.26], [5.31, 8.94, 7.31], [8.37, 9.27, 3.52], [9.29, 5.31, 11.44], [1.79, 6.65, 5.65], [7.87, 6.79, 5.72], [4.67, 6.2, 4.7], [11.11, 5.62, 6.62], [6.73, 2.98, 4.51], [5.14, 10.12, 1.5], [5.37, 8.91, 4.4], [4.19, 4.01, 2.48], [4.29, 7.18, 1.83], [9.93, 8.18, 9.75], [10.16, 2.18, 0.95]], "O": [[7.01, 6.95, 2.85], [1.51, 3.75, 0.5], [9.55, 2.9, 9.51], [9.59, 11.69, 9.75], [6.88, 4.75, 1.7], [6.4, 1.94, 1.87], [9.25, 0.53, 6.33], [8.32, 0.02, 0.44], [6.34, 3.58, 8.96], [3.73, 2.77, 7.78], [5.62, 0.37, 4.38], [3.54, 8.04, 10.61], [7.42, 8.3, 0.62], [8.78, 5.3, 8.45], [0.22, 2.76, 7.52], [6.21, 0.07, 9.6], [11.08, 10.43, 3.94], [11.03, 10.0, 0.52], [0.42, 0.34, 6.1], [1.03, 6.04, 2.74], [7.51, 2.69, 11.3], [0.46, 8.14, 8.05], [4.54, 0.11, 7.41], [2.81, 5.53, 8.15], [2.87, 10.55, 11.33], [10.75, 7.37, 4.38], [9.98, 9.65, 6.55], [3.97, 1.24, 1.62], [1.16, 0.8, 2.19], [5.52, 5.83, 7.23], [6.85, 1.6, 7.18], [10.75, 3.98, 3.54], [9.37, 3.34, 6.47], [9.5, 6.52, 2.1], [8.94, 0.83, 3.82], [2.18, 9.13, 2.09], [3.72, 4.9, 10.76], [3.04, 10.43, 5.31], [6.63, 5.62, 10.9], [4.28, 1.84, 10.47], [7.25, 10.79, 5.83], [0.94, 1.65, 10.04], [1.31, 3.89, 5.02]]}}, "density": {"method": "The volume that VASP's r²SCAN+rVV10 gave after the learned potential's quench.", "known_error": "It was 4% from the measured density (root mean square) in 45 oxide glasses and dense films.", "g_per_cm3": 7.48}, "thermal_conductivity": {"method": "Calculated by the harmonic theory of Allen and Feldman, in r²SCAN+rVV10 without spin, by our plane-wave PAW DFT code. That relaxed the cell's atoms again at its volume, to 0.003 eV/Å, and found its force constants by perturbation theory, at 500 eV and Γ. They were interpolated to 4×4×4 wavevectors, with the long-ranged forces of the Born charges. A mode's diffusivity sums its couplings to the others by the heat flux, and we gave that sum's delta function a Gaussian's standard deviation of 0.84 meV, which is four spacings of the lower half of the modes. The modes have Bose–Einstein statistics, and the structure is frozen at every temperature. Anharmonicity, the long free paths of sound waves, any electrons' heat and a film's interfaces are left out.", "known_error": "It usually reads low, and it failed its check on films. For about 55 bulk oxide glasses at room temperature, it gave a median 0.8 of the measured value, and 0.65 to 1.1 for eight in ten. About a quarter of those were measured as diffusivities, which we multiplied by our own heat capacities. For 19 oxide and nitride films the median was 0.8 too, but that range was 0.5 to 1.6, and it predicted the changes between one laboratory's films no better than assuming none. In–Zn and In–Ga–Zn oxides read 0.45 to 0.75, and no oxide of Hf or Zr could be checked. Other temperatures are nearly unchecked, and the cold values can be much lower still, as Si₃N₄'s was at 100 K.", "at_300_k_w_per_m_k": 0.713, "along_x_y_and_z_at_300_k_w_per_m_k": [0.668, 0.737, 0.735], "by_temperature_w_per_m_k": {"100 K": 0.411, "150 K": 0.534, "200 K": 0.618, "250 K": 0.675, "300 K": 0.713, "400 K": 0.759, "500 K": 0.784, "600 K": 0.798}}, "dielectric_response": {"method": "Perturbation theory in r²SCAN+rVV10 by our DFT code, on a shifted 2×2×2 mesh, with the ions' part from the harmonic modes at Γ. One soft mode can dominate that part in a cell.", "known_error": "These weren't themselves checked against measurements. In 356 oxide cells both constants were a median 2% above those of a method in VASP, whose static constant erred by about 25% against measured oxides. That one was 1.6 to 1.8 times too high for five of nine films with much La or Zr, and only 0.4 to 0.6 of the four highest measured constants, those of Nb₂O₅, SrTa₂O₆, LaLuO₃ and a bismuth borate.", "electronic_dielectric_constant": 5.11, "static_dielectric_constant": 27.2, "mean_born_charges_e": {"Hf": 4.44, "La": 4.15, "N": -3.25, "O": -2.71}}, "run_times": ["r²SCAN+rVV10 relaxation, perturbation theory with a field and Allen–Feldman sums in our DFT code (102 atoms): 1,004 s on 16 vCPUs (AMD EPYC)."]}